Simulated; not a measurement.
{"formula": "SbN2F5", "space_group": "Immm", "property": "electronic permittivity and Born charges", "method": {"name": "HSE06 perturbation theory, with the ions held, on the structure from r²SCAN+rVV10", "program": "dft", "known_error": "In our tests of HSE06 on 19 crystals without moments, the electronic permittivity was typically 2% from the measured one, and at worst 35% too low."}, "notes": ["The indices and the reflectance, at normal incidence, hold well below the gap and above the vibrations, and the polarisability is by Clausius and Mossotti's relation. A single permittivity is a mean over directions, and the single index and the reflectance follow from the mean electronic permittivity. The principal indices are listed lowest first, and the birefringence is their spread.", "Tensors have x along a and y in the plane of a and b, and a Born tensor is that of the atom at its site's listed position, with a row for each direction of the field. An element's sites are numbered in the structure's order.", "The structure's stability wasn't tested in HSE06.", "The values leave out spin–orbit coupling.", "The remaining notes are on the crystal's structure and ground state.", "The gap of a halide in r²SCAN+rVV10 is typically 25 to 35% too narrow, by our tests."], "caution": "The crystal's structure or ground state is in some doubt; see the notes after the results.", "structure": {"cell": {"a": 4.052, "b": 7.412, "c": 8.667}, "sites": [["Sb", "2a", 0, 0, 0], ["N", "4h", 0, 0.0738, 0.5], ["F", "2b", 0, 0.5, 0.5], ["F", "8l", 0, 0.1759, 0.1521]], "relaxed_in": "r²SCAN+rVV10", "starting_structure": "a calculated one from the Alexandria database"}, "values": {"electronic_permittivity": 1.9, "refractive_index": 1.38, "principal_refractive_indices": [1.358, 1.376, 1.401], "birefringence": 0.043, "reflectance_below_the_gap": 0.025, "electronic_polarisability_Å3_per_formula_unit": 7.17, "electronic_permittivity_tensor": [[1.89, 0, 0], [0, 1.96, 0], [0, 0, 1.84]], "born_charges_e": [{"site": "Sb", "mean": 4.23, "tensor": [[5.15, 0, 0], [0, 3.92, 0], [0, 0, 3.63]]}, {"site": "N", "mean": 0.01, "tensor": [[0, 0, 0], [0, -0.02, 0], [0, 0, 0.04]]}, {"site": "F1", "mean": -1.24, "tensor": [[-2.68, 0, 0], [0, -0.56, 0], [0, 0, -0.49]]}, {"site": "F2", "mean": -0.75, "tensor": [[-0.62, 0, 0], [0, -0.83, -0.2], [0, -0.2, -0.8]]}]}, "ground_state": {"method": "r²SCAN+rVV10", "program": "dft", "energy_above_hull_meV_per_atom": 21, "magnetic_order": "none"}, "notes_on_the_results": {"notes": ["The remaining notes are on the crystal's structure and ground state.", "The crystal's relaxation began in space group C2/m with 8 atoms in the primitive cell, and ended within 0.03 Å of the higher symmetry of space group Immm.", "Learned potentials relaxed some other structures of this formula and put them higher, and DFT didn't calculate them, so one may still be lower."]}, "run_times": {"this_property": ["HSE06 single point (8 atoms, 24 k-points): 6 s on 16 vCPUs (AMD EPYC).", "HSE06 DFPT permittivity and Born charges with their ground state (8 atoms, 24 k-points, further k-points of its own for the field's response): 19 s on 16 vCPUs (AMD EPYC).", "Together these used 6.7 vCPU-minutes."]}}